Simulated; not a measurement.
{"formula": "Mg2TiO4", "space_group": "Fd-3m", "property": "point defect", "of": {"defect": "Nb on Ti's site"}, "method": {"name": "DD-RSH-CAM supercell at one k-point, with the atoms held where r²SCAN left them after a search in PBEsol, and corrected for its size", "program": "VASP 6.6.1, with our DFT code for the band gap and the permittivities, and pydefect 0.10.1 for the correction", "known_error": "Seventeen donors' levels were 0.19 eV from measured ones on average, but the six deeper than 0.1 eV were 0.4 off and the worst 1.7."}, "notes": ["Charges from +1 to −1 were calculated, in a supercell of 84 atoms whose images lie 10.3 Å apart. There, at one mean-value k-point, away from Γ, VASP relaxed eleven defect structures with PBEsol, and then, with r²SCAN, the best at each charge that the defect held. A relaxation stops, often at its first step in the second functional, once it is predicted to gain under 4 meV more in the first or 8 meV in the second, and that gain is counted. One that runs out of steps may have up to 50 meV left. The size correction (after Kumagai and Oba) uses a static permittivity of 9.6.", "Where Nb has a partly filled d or f shell, its levels are less sure, since its structures and spins come from semilocal functionals, and a hybrid too can misplace such a shell.", "Each charge's spin was chosen at a k-point that splits degenerate levels, and in PBEsol unless another came close there, so a higher one may be the true one. Only the nearest neighbours are listed, so longer bonds may be left out.", "The remaining notes are on the crystal's structure and ground state.", "In a wide-gap oxide of Ti, V, Nb, Ta, Mo or W, the gap in r²SCAN is typically 0 to 15% below the measured edge of absorption, by our tests."], "caution": "Some of these results are doubtful; see the notes after them.", "structure": {"origin_choice": 2, "cell": {"a": 8.378}, "sites": [["Mg", "16c", 0, 0, 0], ["Ti", "8b", 0.375, 0.375, 0.375], ["O", "32e", 0.2482, 0.2482, 0.2482]], "relaxed_in": "r²SCAN", "starting_structure": "a calculated one from the Open Quantum Materials Database"}, "values": {"host_band_gap_eV": 8.3, "stable_charges": [1, 0, -1], "transition_levels": [{"charges": "+1/0", "above_valence_band_eV": 5.66, "below_conduction_band_eV": 2.64}, {"charges": "0/-1", "above_valence_band_eV": 6.78, "below_conduction_band_eV": 1.52}]}, "ground_state": {"method": "r²SCAN", "program": "our DFT code", "energy_above_hull_meV_per_atom": 0, "magnetic_order": "none"}, "notes_on_the_results": {"notes": ["VASP then ran DD-RSH-CAM on three of the defect's structures and on the perfect cell, with the atoms held. Those are the states that were stable in r²SCAN or might become so, with any other spin that lay lowest in PBEsol but that neither of the two could hold, and the hybrid hasn't tested any other charge. The valence-band top is the perfect cell's highest level, moved by r²SCAN's step from its k-point to the true top, and the gap of 8.3 eV is DD-RSH-CAM's by our DFT code. DD-RSH-CAM's share of exact exchange falls from 100% at short range to 28% at long range, which is the inverse of the crystal's electronic permittivity, and is half way between at 0.3 Å. Where a band edge is made of d levels whose shell isn't full, DD-RSH-CAM's gap can be far too wide: by 1 to 3 eV in the monoxides from MnO to NiO (Liu et al., 2020, J. Phys.: Condens. Matter 32, 015502). In our tests it is 0.7 eV too wide in TiO₂, whose shell is empty, and in LiCoO₂, whose cobalt has no moment, it is 6.5 eV where HSE06 gives 4.2.", "As the Fermi level rises through the gap, the defect's charge goes from +1 to 0, then −1. (+1/0) lies 5.66 eV above the valence-band top and 2.64 eV below the conduction-band bottom. (0/−1) lies 6.78 eV above the valence-band top and 1.52 eV below the conduction-band bottom.", "Counting from the valence-band top, the study from r²SCAN's energies, in HSE06's gap of 6.3 eV, has (+1/0) at 4.91 eV; (0/−1) at 5.74 eV. That puts (+1/0) 1.39 eV and (0/−1) 0.56 eV below HSE06's conduction-band bottom.", "At a charge of +1, it has 4 O at 1.88 Å, where Ti had 4 O at 1.84 Å. At a charge of 0, with one unpaired electron and 92% of the atoms' spin on one Nb, it has 4 O at 1.97 Å, where Ti had 4 O at 1.84 Å. At a charge of −1, with two unpaired electrons and 92% of the atoms' spin on one Nb, it has 4 O at 2.03 Å, where Ti had 4 O at 1.84 Å.", "At a charge of −1, DD-RSH-CAM leaves a force of 1.3 eV/Å, net of any in the perfect cell, on an atom, so that state might gain up to some tenths of an eV by relaxing.", "In the study in r²SCAN, the last electron at a charge of −1 is bound hardly more deeply, if at all, than one that traps itself in the perfect crystal, which gains 1.04 eV with its self-interaction avoided. So it may belong or pass to the host, and that charge may not be stable."]}, "run_times": {"this_property": ["Our DFT code, r²SCAN DFPT permittivity and Born charges with their ground state (14 atoms, 4×4×4 k-mesh, further k-points of its own for the field's response): 15 s on 4 vCPUs (AMD EPYC).", "Our DFT code, RPA@r²SCAN dielectric matrix at one q-point with its ground state (14 atoms, 4 k-points, 1,320 empty bands, 150 eV screening cutoff): 11 s on 16 vCPUs (Intel Xeon).", "Our DFT code, DD-RSH-CAM single point (14 atoms, 4×4×4 k-mesh): 28 s on 16 vCPUs (Intel Xeon).", "Our DFT code, DD-RSH-CAM's screened stand-in single point with band energies (14 atoms, 4×4×4 k-mesh, bands at 1 k-point): 24 s on 16 vCPUs (Intel Xeon).", "Our DFT code, r²SCAN single point (14 atoms, 4×4×4 k-mesh): 5 s on 4 vCPUs (AMD EPYC).", "Our DFT code, HSE06 single point with band energies (14 atoms, 4×4×4 k-mesh, bands at 1 k-point): 31 s on 16 vCPUs (AMD EPYC).", "Our DFT code, r²SCAN single point with band energies (14 atoms, 5×5×5 k-mesh, bands at 4 k-points): 9 s on 4 vCPUs (AMD EPYC).", "Our DFT code, r²SCAN DFPT Γ-point phonons, permittivity and Born charges with their ground state (14 atoms, 4×4×4 k-mesh, further k-points of its own for the field's response): 22 s on 16 vCPUs (AMD EPYC).", "pydefect, finite-size charge corrections, 13 runs: 1 to 3 s each on 4 vCPUs (AMD EPYC), summing to 31 s.", "Its runs, timed or not, include those on the perfect crystal, and the semilocal search for the defect's structures."]}}